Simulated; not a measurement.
{"step": "CH3NCC(CH2)O* → CH3NC* + CH2CO*", "face": "δ-Ni₂Si(100)", "about": "Part of a network of reactions for the thermal atomic layer deposition of Ni2Si on itself. The slab was cut from the crystal at rev-vdW-DF2's lattice (a = 5.016, b = 3.715, c = 7.040 Å), and is 6.9 Å thick, with its lowest 44% of atoms held and Ni outermost. In rev-vdW-DF2 it had the lowest surface energy, by only 1 to 3%, of 57 endings of 9 low-index faces that aren't polar, each in its smallest cell, at chemical potentials midway between those of the film's equilibria with its two neighbouring solids. In rev-vdW-DF2's tests of this slab with Cl, CO and an adatom, a finer k-mesh than the energies' moved an energy of adsorption by up to 0.007 eV (0.5%), a wider cell (where the site was the same) by 0.009 eV (0.7%), and more held layers by 0.07 eV (5.0%), where the percentages are of those energies' mean size. The film is taken to be this form of the crystal, though it may grow in another, or be amorphous.", "method": "Plane-wave PAW DFT in our DFT code. rev-vdW-DF2 made the structures and vibrations, from starts that learned potentials proposed, and r²SCAN+rVV10, optB88-vdW and RPBE are single points on those structures. optB88-vdW is close kin to rev-vdW-DF2, so their agreement shows little, and RPBE has no dispersion, so it binds large fragments too weakly. A star marks what is adsorbed. Each fragment is alone in its cell on a clean face, where a film that grows is crowded and rough. Energies are electronic, with no zero-point energy unless they say so. The slab is Ni48Si24, with its lowest 32 atoms held, in a cell of 1.05 nm² by 25 Å, with a dipole correction. Its k-mesh is 2×2 shifted for structures and 3×3 for energies, which are extrapolated from a Gaussian smearing of 0.2 eV. Each energy had a search for lower electronic states. rev-vdW-DF2's also tested for a magnet, and the other methods have spin only where it found one. Wavenumbers are with the slab held still, so by the reduced mass the stretch of a bond to one of its atoms is too low, by up to about half where that atom is much the lighter. Reactants and products are each at their lowest found, and apart, from runs that aren't among those timed here. Atoms count as bonded within 1.22 times the sum of their covalent radii plus 0.1 Å, and hollows of different stacking aren't told apart.", "search": "The learned potential PET-MAD began 18 scans and 40 guesses with the bonds half made, and refined the lowest, which it also tried at 24 other places. Another learned potential climbed from 32 copies of the lowest tops. DFT tried 3 of the lowest paths, and a lower one may exist. Moves between sites and conformers are taken to be faster than the step. One calculator jumped between all these structures, which is the likely cause of any warning on its trajectory's energy.", "known_errors": ["Against 15 barriers of small molecules on Ru, Rh, Ir and NiAl, derived from measurements (three are those of functionals that match molecular beams, one of them RPBE), the mean absolute error was 0.41 eV (46% of the mean size) in rev-vdW-DF2, 0.50 (55%) in r²SCAN+rVV10, 0.35 (39%) in optB88-vdW and 0.16 (18%) in RPBE. On average rev-vdW-DF2 put the 7 from the gas 0.56 eV (77%) too low, the 5 splittings on the surface 0.29 eV (31%) too low and the 3 recombinations 0.28 eV (22%) too high. In rev-vdW-DF2, 29 differences between them of over 0.2 eV (0.87 on average) were 58% off, and 86% had the right sign. So rev-vdW-DF2 missed our pass mark (0.2 eV and 25%, with differences under 50% off and 85% right in sign). RPBE met it. Trends between faces are barely tested. No measured case had a halogen, a precursor or a large ligand, or was on Mo or a silicide.", "A random 162 steps were searched again on PET-MAD alone, about three times as hard and from another seed. In rev-vdW-DF2 its top was over 0.1 eV lower (about 14% of a typical barrier) in 24, and that much higher in 11. Only 10 of the lower ones were converged saddles that lead to the products, and those were at most 0.5 eV lower.", "As a test of the program alone, VASP made r²SCAN+rVV10 single points on the same structures for 1099 steps of smaller fragments without spin. Its barriers differed from our DFT code's by a mean 0.004 eV (0.6% of their mean size), and by at most 0.03."], "outcome": "The top is a saddle that was converged on DFT's forces, with a negative curvature along its mode. DFT relaxations from its two sides gave the structures before and after it. Those could stop at 0.05 eV/Å, so either may be a shelf and no true minimum.", "top_above_the_reactants_eV": {"rev-vdW-DF2": 1.02, "r²SCAN+rVV10": 1.15, "optB88-vdW": 0.92, "RPBE": 0.51, "range": "0.64 eV, 71% of their mean size (0.23 eV without RPBE)"}, "reaction_energy_eV": {"rev-vdW-DF2": 0.2, "r²SCAN+rVV10": 0.13, "optB88-vdW": 0.16, "RPBE": -0.29, "range": "0.49 eV, 251% of their mean size (0.07 eV without RPBE)", "signs": "differ, but only by RPBE's"}, "rates": {"about": "By transition-state theory, at kT/h over the highest in free energy of the top and the two sides, with no tunnelling, diffusion or count of equivalent paths. Where two fragments meet, a constant is per site, and is to be multiplied by both coverages. The adsorbate's atoms vibrate harmonically on a rigid slab, with imaginary modes and those under 50 cm⁻¹ raised to that, which understates the entropy of what is loosely bound.", "°C": [200, 300, 400], "forward": {"rev-vdW-DF2_zero_point_change_to_the_top_eV": -0.09, "rev-vdW-DF2_prefactor_over_the_top_at_300_°C_per_s": "3.2e+14", "log10_rate_constant_per_s": {"rev-vdW-DF2": [4.4, 6.3, 7.6], "r²SCAN+rVV10": [3.1, 5.2, 6.7], "optB88-vdW": [5.5, 7.2, 8.4], "RPBE": [9.9, 10.8, 11.4], "range": [6.8, 5.6, 4.7], "range_without_RPBE": [2.4, 2.0, 1.7]}}, "backward": {"rev-vdW-DF2_zero_point_change_to_the_top_eV": 0.0, "rev-vdW-DF2_prefactor_over_the_top_at_300_°C_per_s": "7.6e+12", "log10_rate_constant_per_s": {"rev-vdW-DF2": [4.1, 5.6, 6.7], "r²SCAN+rVV10": [2.1, 4.0, 5.3], "optB88-vdW": [4.8, 6.2, 7.2], "RPBE": [4.4, 5.9, 7.0], "range": [2.7, 2.2, 1.9], "range_without_RPBE": [2.7, 2.2, 1.9]}}}, "in_rev-vdW-DF2": {"apart": {"CH3NCC(CH2)O*": "C to 1 Ni (×2); O to 1 Si; C to 2 Ni; N to 1 Ni and 1 Si", "CH2CO*": "C to 1 Ni (×2); O to 1 Ni", "CH3NC*": "C to 1 Ni; N to 1 Ni"}, "along_the_path": {"before": {"eV_against_the_top_on_the_structures_mesh": -0.52, "parting_C4–C6_Å": 1.53, "bonded": "C to 1 Ni (×2); N to 1 Ni"}, "top": {"eV_against_the_top_on_the_structures_mesh": 0.0, "parting_C4–C6_Å": 2.1, "bonded": "C to 1 Ni (×3); N to 1 Ni"}, "after": {"eV_against_the_top_on_the_structures_mesh": -0.23, "parting_C4–C6_Å": 2.71, "bonded": "C to 1 Ni (×2); C to 2 Ni; N to 1 Ni"}}, "at_the_top": {"bonds_to_the_slab_Å": {"C1–Ni(s)": [2.05], "C4–Ni(s)": [2.29], "C6–Ni(s)": [1.78], "N7–Ni(s)": [1.97]}, "own_bonds_Å": {"C1–C4": 1.43, "C4–O5": 1.2, "C6–N7": 1.25, "N7–C8": 1.46}, "bader_charge_e": -0.47, "bader_charges_e": {"C1": -0.12, "C4": 0.89, "O5": -1.09, "C6": 0.54, "N7": -1.28, "C8": 0.36}, "work_function_eV": {"clean": 4.95, "with_it": 4.41}, "d_band_centre_of_the_bonded_atoms_when_clean_eV": -1.44, "largest_move_of_a_slab_atom_Å": 0.47, "wavenumbers_cm-1": "241i 59 71 97 115 128 140 180 242 295 321 376 422 478 570 651 875 955 974 1021 1089 1102 1374 1379 1422 1441 1698 1776 2944 2974 3024 3031 3066", "structure_Å": "C1 0.00 0.00 1.69; H2 0.88 -0.65 1.64; H3 0.15 0.92 2.27; C4 -1.23 -0.66 2.01; O5 -2.20 -0.44 2.67; C6 -0.94 -2.62 1.33; N7 -0.12 -3.43 1.81; C8 0.39 -3.60 3.16; H9 -0.07 -2.87 3.84; H10 0.17 -4.62 3.50; H11 1.48 -3.47 3.14; Ni(s) -0.27 0.26 -0.33; Ni(s) -1.88 -1.74 0.11; Ni(s) 0.57 -4.04 0.06"}}, "run_times": ["a search for a fragment's poses with the learned potential PET-MAD (83 atoms): 958 s on 16 vCPUs (Intel Xeon).", "a search for a step's saddles with the learned potential PET-MAD (83 atoms): 1,061 s on 16 vCPUs (Intel Xeon).", "rev-vdW-DF2 search for a saddle and its ends in our DFT code, with the learned potential PET-MAD choosing the steps (83 atoms): 847 s on 16 vCPUs (Intel Xeon).", "rev-vdW-DF2 relaxation of a slab in our DFT code (72 atoms): 23 s on 16 vCPUs (AMD EPYC).", "rev-vdW-DF2 single point on a slab in our DFT code, with a search for lower electronic states, 3 runs (72 to 83 atoms): 17 to 898 s each on 16 vCPUs (AMD EPYC, Intel Xeon).", "r²SCAN+rVV10 single point on a slab in our DFT code, with a search for lower electronic states, 2 runs (72 to 83 atoms): 100 to 229 s each on 16 vCPUs (AMD EPYC, Intel Xeon).", "optB88-vdW single point on a slab in our DFT code, with a search for lower electronic states, 2 runs (72 to 83 atoms): 37 to 55 s each on 16 vCPUs (AMD EPYC).", "RPBE single point on a slab in our DFT code, with a search for lower electronic states, 2 runs (72 to 83 atoms): 30 to 67 s each on 16 vCPUs (AMD EPYC, Intel Xeon).", "searches for saddles and their ends with a learned potential, and not DFT (83 atoms): 27 s on one shared H100.", "rev-vdW-DF2 force constants of an adsorbate by finite differences in our DFT code, 2 runs (83 atoms): 777 to 2,125 s each on 16 vCPUs (AMD EPYC, Intel Xeon)."]}